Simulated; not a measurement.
{"formula": "Mg2Au4Zn3", "space_group": "C2/m", "property": "plasma frequency and Fermi velocity", "method": {"name": "r²SCAN", "program": "The DFT code and BoltzTraP2 26.3.1", "known_error": "In our tests on 28 metals, its plasma frequencies missed the measured ones by 13% in the median and were mostly too high, most of all in the magnets Fe and FeSn, at 1.7 and 2.6 times the measured."}, "notes": ["BoltzTraP2 interpolated the bands from 2921 irreducible k-points. The sums over the Fermi surface are at 300 K, without spin–orbit coupling. The plasma frequency is Drude's, unscreened. All electrons are taken to have one mean free path λ, which isn't calculated. Correlations that make electrons heavier are left out."], "values": {"plasma_frequency_eV": 7.52, "rms_fermi_velocity_1e5_m_per_s": 11.8, "resistivity_times_mean_free_path_1e-16_ohm_m2": 10.6, "lowest_plasma_frequency_eV": 7.28, "highest_plasma_frequency_eV": 7.79, "resistivity_times_mean_free_path_along_best_axis_1e-16_ohm_m2": 9.72, "resistivity_times_mean_free_path_along_worst_axis_1e-16_ohm_m2": 11.4}, "structure": {"cell": {"a": 8.609, "b": 4.154, "c": 8.473, "beta": 104.13}, "sites": [["Mg", "4i", 0.3139, 0, 0.7794], ["Au", "4i", 0.0345, 0, 0.3404], ["Au", "4i", 0.3492, 0, 0.1129], ["Zn", "2a", 0, 0, 0], ["Zn", "4i", 0.3482, 0, 0.44]], "relaxed_in": "r²SCAN", "starting_structure": "a calculated one from the Alexandria database"}, "ground_state": {"method": "r²SCAN", "program": "dft", "energy_above_hull_meV_per_atom": 38, "magnetic_order": "none"}, "notes_on_the_results": {"notes": ["The plasma frequency is 7.79 eV at 3° from the normal to the bc plane, 7.49 at 3° from c and 7.28 along b, with a root mean square of 7.52. On their own k-mesh, these sums have 0.25 states per eV and atom at the Fermi level.", "The resistivity times λ is 9.72 × 10⁻¹⁶ Ω m² at 6° from the normal to the bc plane, 10.8 at 6° from c and 11.4 along b, with a harmonic mean of 10.6."]}, "run_times": {"this_property": ["r²SCAN single point with band energies, 9 runs (9 atoms, 300 k-points): from 11 s (bands at 163 k-points) to 24 s (bands at 1,024 k-points) on 16 vCPUs (AMD EPYC), summing to 2.9 min.", "BoltzTraP2, band interpolation and Boltzmann transport, 4 runs (9 atoms, 6 bands): from 9 s (163 irreducible k-points) to 60 s (2,921 irreducible k-points) on 4 vCPUs (AMD EPYC), summing to 97 s.", "Together these used 53 vCPU-minutes."]}}